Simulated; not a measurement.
{"material": "amorphous B₃₇Al₂₉Si₂₅Ti₉ oxide", "family": "silicate glasses and oxynitrides", "design": {"base": "B", "second": "Ti", "second_percent": 9, "third": "Si", "third_percent": 25, "fourth": "Al", "fourth_percent": 29, "nitrogen": 0}, "nominal_atomic_percent": {"Al": 10.86, "B": 13.86, "O": 62.55, "Si": 9.36, "Ti": 3.37}, "method": "One cell of this glass, which learned potentials quenched from the melt and DFT then relaxed. One cell's values scatter about the glass's. Springs kept the hot anions from pairing. So fast a quench leaves more disorder than a real glass has, and the composition may really crystallise or unmix. VASP then calculated the cells in r²SCAN+rVV10 at one k-point, without spin. A cell counts as relaxed if no force is over 0.15 eV/Å. A learned potential proposes how the ions follow a strain or a field, and directions in which it slides are pinned. That can leave one cell's modulus a fifth too high. The moduli are Voigt's averages, an upper bound. Neighbours are counted within 1.32 times the cation's usual distance to its three nearest anions, and their means are over the cations. The mean bond length averages each kind of bond's median. The formation energy is from the elements' crystals and molecules, whose runs had their own cutoff and k-meshes, with no correction. The electrons' responses are plain r²SCAN's. The spectrum is of independent electrons on a finer mesh, with the empty bands raised by HSE06's shift. Tauc's line is fitted where α is 30,000 to 100,000 per cm, and no gap is given where it ends well below the cells' lowest transitions. The index is at 633 nm, from ε∞ in a finite field, with that spectrum's dispersion.", "check_against_measurements": {"summary": "Against measurements on dense films and bulk glasses of oxides and oxynitrides, this method's mean error, and its root-mean-square error in a change, were: density 1% low and 5% (45 cases); Young's modulus 18% low and 21% (29 cases); index 1% high and 3% (34 cases); dielectric constant κ 3% low and 37% (76 cases); Tauc gap 13% low and 23% (31 cases, and 1 with no value). Over amorphous materials of all sorts, they were 1% high and 2% for 50 bond lengths, and 1% high and 13% for 53 coordination numbers. No formation energy or thermal conductivity was compared.", "properties": {"density": {"bar": "met", "least_change_taken_as_resolved": "12%"}, "Young's modulus": {"bar": "missed, with an error in a change of 21% (23% among films), against a bar of 11% and 64% for predicting no change", "least_change_taken_as_resolved": "26%"}, "refractive index": {"bar": "missed, with an error in a change of 4.1% among films, against a bar of 3.5% and 19% for predicting no change", "least_change_taken_as_resolved": "7%"}, "dielectric constant κ": {"bar": "missed, with an error in a change of 37% (45% among films), against a bar of 15% and 90% for predicting no change", "least_change_taken_as_resolved": "57%"}, "Tauc gap": {"bar": "missed, with an error in a change of 23%, against a bar of 9% and 39% for predicting no change", "least_change_taken_as_resolved": "26%"}, "mean bond length": {"bar": "missed, with an error in a change of 2.7% among films, against a bar of 2% and 22% for predicting no change", "least_change_taken_as_resolved": "4%"}, "mean coordination number": {"bar": "missed, with an error in a change of 13% (15% among films), against a bar of 10% and 69% for predicting no change", "least_change_taken_as_resolved": "17%"}}}, "atoms_in_the_cell": {"Al": 11, "B": 13, "O": 60, "Si": 9, "Ti": 3}, "density_g_per_cm3": 2.339, "youngs_modulus_gpa": 52.107, "mean_coordination": 3.861, "mean_bond_length_angstrom": 1.652, "formation_energy_ev_per_atom": -2.886, "static_dielectric_constant": 5.473, "refractive_index": 1.565, "tauc_gap_ev": 3.631, "bulk_modulus_gpa": 30.349, "shear_modulus_gpa": 21.463, "electronic_dielectric_constant": 2.405, "hse06_gap_between_levels_at_gamma_ev": 3.459, "failures": [], "structure_from_the_learned_potential": {"cubic_cell_side_angstrom": 10.888, "positions_angstrom": {"Al": [[10.511, 3.127, 10.293], [1.773, 8.941, 2.177], [4.805, 0.783, 9.507], [2.957, 0.64, 1.109], [3.529, 2.781, 5.117], [2.285, 0.227, 5.719], [10.857, 10.864, 10.776], [1.628, 5.645, 9.309], [9.93, 9.806, 6.219], [7.21, 8.051, 1.518], [7.237, 6.25, 4.361]], "B": [[6.598, 4.45, 6.419], [0.025, 10.569, 4.061], [6.007, 2.179, 7.475], [0.078, 3.964, 7.639], [2.706, 6.847, 4.201], [0.922, 1.99, 3.891], [3.932, 3.085, 2.336], [9.831, 6.02, 3.502], [7.174, 8.861, 5.798], [0.681, 8.124, 10.542], [2.545, 0.388, 8.118], [7.293, 7.57, 9.576], [7.78, 5.914, 8.087]], "O": [[10.453, 8.408, 7.163], [3.047, 2.155, 1.847], [3.026, 10.279, 7.29], [9.399, 0.413, 0.661], [4.666, 0.455, 0.366], [7.224, 7.284, 10.86], [6.312, 5.197, 5.355], [9.082, 6.273, 8.411], [2.006, 1.721, 4.725], [6.514, 0.927, 6.949], [9.812, 0.187, 7.469], [5.891, 9.348, 5.909], [10.567, 5.439, 2.52], [5.35, 0.282, 2.918], [3.061, 10.183, 2.343], [4.959, 8.625, 3.155], [0.053, 1.421, 9.589], [8.82, 2.835, 10.54], [0.371, 4.249, 9.004], [3.063, 0.8, 9.258], [0.76, 3.245, 3.436], [6.452, 6.766, 2.747], [1.48, 10.844, 0.628], [2.36, 5.987, 7.809], [0.264, 9.57, 2.911], [4.019, 6.362, 4.071], [10.762, 9.186, 10.078], [10.312, 2.768, 7.434], [8.751, 8.432, 2.177], [0.035, 0.995, 3.604], [2.304, 7.837, 3.385], [1.427, 8.07, 0.729], [8.7, 5.476, 3.93], [4.399, 4.048, 1.437], [0.505, 7.029, 9.686], [7.772, 0.632, 9.512], [8.099, 9.584, 6.558], [2.768, 5.302, 10.51], [7.543, 7.814, 5.082], [8.041, 8.694, 9.067], [4.008, 1.395, 6.159], [0.459, 3.578, 0.801], [0.708, 10.316, 5.326], [1.92, 6.363, 5.193], [6.988, 1.365, 1.04], [4.298, 3.107, 3.627], [3.661, 10.226, 4.882], [0.485, 4.7, 6.614], [7.569, 4.824, 7.343], [6.027, 3.213, 6.596], [5.489, 10.278, 8.544], [6.785, 6.707, 8.606], [1.457, 1.006, 7.445], [2.173, 5.067, 2.171], [9.537, 9.916, 4.42], [2.987, 4.066, 6.084], [4.162, 6.674, 1.417], [10.251, 7.281, 3.971], [5.483, 2.177, 8.716], [6.497, 9.59, 1.13]], "Si": [[0.754, 4.293, 2.2], [3.376, 5.261, 1.086], [2.036, 5.298, 6.402], [4.286, 10.036, 3.417], [4.814, 7.045, 2.845], [5.977, 0.164, 1.408], [10.799, 1.328, 7.955], [8.277, 1.377, 0.046], [9.79, 8.66, 3.326]], "Ti": [[4.867, 10.69, 6.578], [7.335, 10.446, 8.188], [9.864, 7.887, 8.683]]}}, "structure_relaxed_by_dft": {"cubic_cell_side_angstrom": 10.839, "positions_angstrom": {"Al": [[10.485, 3.119, 10.24], [1.773, 8.968, 2.13], [4.777, 0.782, 9.496], [2.951, 0.659, 1.111], [3.534, 2.763, 5.132], [2.263, 0.234, 5.718], [10.815, 10.799, 10.738], [1.635, 5.61, 9.257], [9.882, 9.747, 6.178], [7.188, 8.003, 1.496], [7.196, 6.201, 4.316]], "B": [[6.542, 4.395, 6.364], [0.011, 10.552, 4.028], [5.954, 2.132, 7.414], [0.065, 3.948, 7.584], [2.681, 6.848, 4.149], [0.928, 2.018, 3.88], [3.942, 3.086, 2.341], [9.796, 6.011, 3.512], [7.131, 8.783, 5.788], [0.683, 8.071, 10.495], [2.512, 0.372, 8.117], [7.23, 7.512, 9.507], [7.721, 5.846, 8.034]], "O": [[10.415, 8.344, 7.111], [3.039, 2.188, 1.815], [2.981, 10.201, 7.295], [9.363, 0.418, 0.666], [4.653, 0.458, 0.398], [7.163, 7.234, 10.792], [6.262, 5.172, 5.32], [9.023, 6.214, 8.368], [2.01, 1.723, 4.713], [6.467, 0.874, 6.892], [9.76, 0.163, 7.443], [5.841, 9.229, 6.008], [10.539, 5.475, 2.505], [5.38, 0.293, 2.948], [3.073, 10.185, 2.36], [4.971, 8.599, 3.177], [0.069, 1.404, 9.554], [8.793, 2.828, 10.443], [0.39, 4.223, 8.947], [3.034, 0.792, 9.255], [0.777, 3.282, 3.445], [6.433, 6.728, 2.71], [1.477, 10.757, 0.672], [2.319, 6.008, 7.747], [0.258, 9.549, 2.886], [3.99, 6.334, 4.026], [10.719, 9.136, 10.021], [10.244, 2.751, 7.389], [8.743, 8.364, 2.132], [0.03, 1.031, 3.58], [2.313, 7.859, 3.342], [1.438, 8.023, 0.725], [8.676, 5.438, 3.935], [4.432, 4.073, 1.471], [0.499, 6.967, 9.651], [7.73, 0.606, 9.468], [8.069, 9.514, 6.517], [2.803, 5.25, 10.427], [7.48, 7.778, 5.011], [8.015, 8.626, 9.006], [3.963, 1.375, 6.2], [0.454, 3.581, 0.804], [0.692, 10.281, 5.298], [1.877, 6.356, 5.129], [6.963, 1.394, 1.034], [4.305, 3.049, 3.636], [3.658, 10.193, 4.89], [0.459, 4.688, 6.553], [7.506, 4.737, 7.311], [5.954, 3.159, 6.522], [5.451, 10.221, 8.553], [6.727, 6.661, 8.524], [1.442, 1.003, 7.416], [2.185, 5.077, 2.141], [9.467, 9.898, 4.384], [2.966, 4.072, 6.049], [4.157, 6.69, 1.375], [10.194, 7.275, 4.003], [5.46, 2.143, 8.669], [6.499, 9.56, 1.128]], "Si": [[0.762, 4.314, 2.194], [3.396, 5.258, 1.063], [2.004, 5.303, 6.345], [4.293, 10.009, 3.427], [4.798, 7.032, 2.818], [5.975, 0.18, 1.426], [10.734, 1.318, 7.92], [8.246, 1.38, 0.031], [9.745, 8.633, 3.307]], "Ti": [[4.814, 10.594, 6.594], [7.292, 10.361, 8.151], [9.826, 7.818, 8.63]]}}, "run_times": ["melt and quench on the learned potential PET-MAD-S 1.6 (with VASP's single points, to correct its pressure), 6 runs (96 to 101 atoms): 5,959 to 6,636 s each on 4 vCPUs (AMD EPYC).", "r²SCAN+rVV10 relaxation in VASP, 6 runs (96 to 101 atoms): 359 to 1,211 s each on 16 vCPUs (AMD EPYC, Intel Xeon).", "r²SCAN response to a field in VASP, 4 runs (96 to 99 atoms): 1,231 to 1,974 s each on 16 vCPUs (AMD EPYC, Intel Xeon).", "r²SCAN response to a field in VASP (again, by damped steps, as the Born charges had missed their sum rule), 3 runs (96 to 99 atoms): 1,518 to 2,927 s each on 16 vCPUs (AMD EPYC, Intel Xeon).", "r²SCAN+rVV10 force constants in VASP, 4 runs (96 to 99 atoms): 507 to 674 s each on 16 vCPUs (AMD EPYC, Intel Xeon).", "r²SCAN+rVV10 elastic constants in VASP, 6 runs (96 to 101 atoms): 1,094 to 1,800 s each on 16 vCPUs (AMD EPYC).", "HSE06 levels in VASP, 4 runs (96 to 99 atoms): 103 to 158 s each on 16 vCPUs (AMD EPYC).", "r²SCAN optical spectrum in VASP, 4 runs (96 to 99 atoms): 501 to 786 s each on 16 vCPUs (AMD EPYC, Intel Xeon)."]}